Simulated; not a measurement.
{"formula": "Ca2Ag3AsO6", "space_group": "C2/m", "property": "Seebeck coefficient against doping and temperature", "of": {"carriers": "holes"}, "method": {"name": "Boltzmann equation at a constant relaxation time, on HSE06's bands with spin–orbit coupling, as our own script fitted them to its levels and r²SCAN's", "program": "The DFT code and BoltzTraP2 26.3.1", "known_error": "In our only tests with gaps over 1 eV in r²SCAN, on three oxides and TiCoSb, whose gaps reach 2.2 eV, it fell short of all 14 measured coefficients, typically by a third."}, "notes": ["BoltzTraP2 interpolated the bands from 395 k-points that symmetry leaves distinct, and misses further points near the edges by about 1 meV.", "Each mass is that of one parabolic band with as many holes and the same conductivity or Seebeck coefficient.", "The values without an axis are for grains of all orientations side by side. In so low a symmetry the axes are the conductivity's principal ones, which are found anew at each doping and temperature.", "While one sign of carrier conducts, the coefficient depends on how the relaxation time changes with energy, and not on its length. The second set of values has scattering in proportion to the density of states, which in doped crystals missed measurements by more, nearly always falling short, and sometimes had the wrong sign.", "Doping only moves the Fermi level in the static crystal's bands, which is crude at 10²¹ per cm³. Phonon drag and polarons are left out, and whether the crystal can be so doped or so heated isn't calculated.", "The remaining notes are on the crystal's structure and ground state.", "r²SCAN puts Cu's and Ag's filled d levels too high, so such a compound's gap is typically 0.8 to 1.5 eV too narrow, and can close."], "structure": {"cell": {"a": 5.698, "b": 9.957, "c": 6.441, "beta": 108.19}, "sites": [["Ag", "2a", 0, 0, 0], ["Ag", "4g", 0, 0.3586, 0], ["Ca", "4h", 0, 0.1669, 0.5], ["As", "2d", 0, 0.5, 0.5], ["O", "4i", 0.1678, 0, 0.3358], ["O", "8j", 0.078, 0.3629, 0.336]], "relaxed_in": "r²SCAN", "starting_structure": "a calculated one from the Alexandria database"}, "values": {"net_doping_per_cm3": [1e+18, 1e+19, 1e+20, 1e+21], "seebeck_coefficient_microvolt_per_K": {"300 K": [578, 381, 195, 85], "600 K": [697, 499, 306, 147], "900 K": [763, 565, 369, 188]}, "seebeck_coefficient_with_scattering_by_density_of_states_microvolt_per_K": {"300 K": [519, 323, 140, 20], "600 K": [610, 413, 220, 71], "900 K": [676, 478, 284, 119]}, "seebeck_coefficient_by_axis_microvolt_per_K": {"best conducting": {"300 K": [573, 376, 189, 68], "600 K": [677, 479, 286, 124], "900 K": [738, 540, 344, 166]}, "second": {"300 K": [583, 386, 198, 84], "600 K": [697, 499, 306, 144], "900 K": [761, 563, 366, 184]}, "third": {"300 K": [590, 394, 215, 131], "600 K": [761, 563, 371, 199], "900 K": [821, 623, 425, 228]}}, "conductivity_over_relaxation_time_1e18_per_ohm_m_s": {"300 K": [0.019, 0.19, 1.9, 17], "600 K": [0.018, 0.18, 1.8, 16], "900 K": [0.016, 0.16, 1.6, 15]}, "conductivity_over_relaxation_time_by_axis_1e18_per_ohm_m_s": {"best conducting": {"300 K": [0.033, 0.33, 3.2, 26], "600 K": [0.028, 0.28, 2.8, 23], "900 K": [0.023, 0.23, 2.3, 20]}, "second": {"300 K": [0.017, 0.17, 1.7, 16], "600 K": [0.016, 0.16, 1.6, 15], "900 K": [0.015, 0.15, 1.5, 14]}, "third": {"300 K": [0.0068, 0.068, 0.68, 9.9], "600 K": [0.0088, 0.089, 0.91, 12], "900 K": [0.011, 0.11, 1.1, 12]}}, "fermi_level_below_the_valence_band_top_eV": {"300 K": [-0.11, -0.05, 0.03, 0.16], "600 K": [-0.28, -0.16, -0.03, 0.13], "900 K": [-0.48, -0.3, -0.11, 0.1]}, "conductivity_mass_in_electron_masses": {"300 K": [1.5, 1.5, 1.5, 1.6], "600 K": [1.6, 1.6, 1.6, 1.7], "900 K": [1.7, 1.7, 1.7, 1.8]}, "seebeck_mass_in_electron_masses": {"300 K": [1.9, 1.9, 2.0, 3.0], "600 K": [2.4, 2.4, 2.5, 3.0], "900 K": [2.7, 2.7, 2.7, 2.9]}, "highest_power_factor_over_relaxation_time_1e10_W_per_m_K2_s": {"300 K": 13, "600 K": 36, "900 K": 54}, "doping_at_that_power_factor_per_cm3": {"300 K": 1e+21, "600 K": 1e+21, "900 K": 1e+21}, "seebeck_coefficient_at_that_power_factor_microvolt_per_K": {"300 K": 85, "600 K": 147, "900 K": 188}, "with_a_coefficient_of_at_least_100_microvolt_per_K": {"highest_power_factor_over_relaxation_time_1e10_W_per_m_K2_s": {"300 K": 11}, "doping_at_that_power_factor_per_cm3": {"300 K": 6e+20}, "seebeck_coefficient_at_that_power_factor_microvolt_per_K": {"300 K": 100}}, "gap_of_these_bands_eV": 2.27}, "ground_state": {"method": "r²SCAN", "program": "dft", "energy_above_hull_meV_per_atom": 62, "magnetic_order": "none"}, "notes_on_the_results": {"notes": ["The bands are r²SCAN's, corrected by a fit to HSE06's own levels at 40 k-points. Near the edges the fit misses a point that is left out of it by about 3 meV, on average.", "The bands have a gap of 2.27 eV, against a gap of 1.38 eV in r²SCAN with spin–orbit coupling.", "Within 0.3 eV of their top, the valence bands have maxima at the zone-boundary point k = (0, 0, 0.5) (one valley), at Γ (one valley, 0.12 eV lower) and at a point near k = (0.12, 0, −0.25) (2 valleys, 0.25 eV lower). Here k is in the reciprocal axes of the conventional cell. Valleys with a barrier of under 15 meV between them count as one.", "The highest power factor is sought among the dopings of 10¹⁷ to 10²¹ per cm³ that give the coefficient the carriers' own sign, and leave the Fermi level within 0.5 eV of the gap. At 300, 600 and 900 K it is still rising at one of those limits. At 300 K its coefficient is under 100 μV/K in size, so the carriers' own conduction of heat would leave a poor thermoelectric."]}, "run_times": {"this_property": ["r²SCAN+SOC single point with band energies, 7 runs (12 atoms, 4×4×4 k-mesh): from 12 s (bands at 17 k-points) to 43 s (bands at 94 k-points) on 16 vCPUs (Intel Xeon), summing to 3.4 min.", "Gaussian-process model of a hybrid's correction to the bands, 3 runs: 1 s each on 4 vCPUs (AMD EPYC), summing to 3 s.", "HSE06+SOC single point with band energies, 2 runs (12 atoms, 3×3×3 k-mesh, light settings): 99 s (bands at 18 k-points) and 2.1 min (bands at 12 k-points) on 16 vCPUs (Intel Xeon).", "BoltzTraP2, band interpolation and Boltzmann transport (12 atoms, 4 bands, 395 irreducible k-points): 6 s on 4 vCPUs (AMD EPYC).", "BoltzTraP2, band interpolation and search for valleys (12 atoms, 4 bands, 395 irreducible k-points): 5 s on 4 vCPUs (AMD EPYC).", "Together these used 1.9 vCPU-hours."]}}